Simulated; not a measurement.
{"formula": "ErPt2", "space_group": "Fd-3m", "property": "relaxed structure and ground state", "method": {"name": "PBE", "program": "our DFT code", "in_general": "The crystal is relaxed with density functional theory in our DFT code, a plane-wave PAW code, using PBE, a GGA functional, with spin. DFT starts from a learned potential's guess (PET-MAD or PET-OMat) where that lies near the starting structure, and from the starting structure too where the guess goes far. A few collinear magnetic orders are tried wherever a moment survives, and the relaxation keeps the starting symmetry unless such an order lowers it. All this is at 0 K, for perfectly ordered crystals, without zero-point energy, spin–orbit coupling, a Hubbard U or long-range dispersion forces.", "caveats": ["Holding 4f in the core can leave false steps in formation energy against La and Lu, which keep it in the valence. We haven't measured them in PBE. A frozen 4f shell overstates the lanthanides' contraction. In our r²SCAN tests against measured cells, insulators' volumes were typically 2% too large with Pr or Nd and 1 to 2% too small with Dy to Tm, against 0.5% too large with Y, La or Lu.", "Our PAW files hold the 4f electrons of Er in the core, as those of a trivalent ion, so its 4f moments and levels are left out unless a method treats that shell by name."]}, "notes": ["Er is calculated as trivalent, with its 4f electrons held in the core, so their moment and levels are left out. Its PAW file is pslibrary's, regenerated by Quantum ESPRESSO 7.5's atomic code with an added f projector that was set by agreement with VASP.", "Holding 4f in the core can leave false steps in formation energy against La and Lu, which keep it in the valence. We haven't measured them in PBE. A frozen 4f shell overstates the lanthanides' contraction. In our r²SCAN tests against measured cells, insulators' volumes were typically 2% too large with Pr or Nd and 1 to 2% too small with Dy to Tm, against 0.5% too large with Y, La or Lu."], "structure": {"origin_choice": 2, "cell": {"a": 7.658}, "sites": [["Er", "8a", 0.125, 0.125, 0.125], ["Pt", "16d", 0.5, 0.5, 0.5]], "relaxed_in": "PBE", "starting_structure": "a measured one from the Crystallography Open Database", "before_relaxation": {"space_group": "Fd-3m", "origin_choice": 2, "cell": {"a": 7.575}, "sites": [["Er", "8a", 0.125, 0.125, 0.125], ["Pt", "16d", 0.5, 0.5, 0.5]]}}, "values": {"volume_Å3_per_atom": 18.71, "density_g_per_cm3": 16.49, "formation_energy_eV_per_atom": -1.104, "band_gap_eV": 0.0, "magnetic_order_without_4f_moments": "none"}, "measured": ["Measured at an unlisted temperature: a = 7.575 Å (Transactions of the Metallurgical Society of AIME 236, 1509, 1966; COD 1524291). The relaxed volume is 3.3% larger."], "notes_on_the_results": {"notes": ["Relaxed ErPt₂: space group Fd-3m, 6 atoms in the primitive cell, 18.71 Å³ per atom, 16.49 g/cm³", "Neighbours: Er has 12 Pt at 3.17 Å and 4 Er at 3.32 Å. Pt has 6 Pt at 2.71 Å and 6 Er at 3.17 Å [icosahedron].", "Formation energy: −1.104 eV per atom, from hcp Er (space group P6_3/mmc) and fcc Pt (space group Fm-3m).", "Magnetism: no moments. No lower state came from starting with parallel spins. Er's 4f moment is left out, since its 4f electrons are held in the core.", "Band gap (PBE): none, so it is a metal. The density of states at the Fermi level, averaged over about 0.1 eV, is 0.60 per eV per atom."]}, "run_times": {"this_calculation": ["Our DFT code, PBE single point, 5 runs (6 atoms): from 3 s (7×7×7 k-mesh, light settings) to 7 s (7×7×7 k-mesh, spin-polarised, light settings) on 4 vCPUs (Intel Xeon), summing to 24 s.", "Our DFT code, PBE relaxation (6 atoms, 7×7×7 k-mesh, 5 steps): 12 s on 4 vCPUs (Intel Xeon).", "Our DFT code, PBE single point with band energies (6 atoms, 432 k-points, bands at 72 k-points): 7 s on 4 vCPUs (Intel Xeon).", "Together these used 2.9 vCPU-minutes."]}}